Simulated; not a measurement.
{"material": "amorphous Er₂Ti₂O₇ on GaN", "family": "amorphous insulators on GaN and silicon carbide", "design": {"channel": "GaN", "host": "Ti", "guest": "Er", "share": 0.5, "nitrogen": 0}, "what": "band alignment of amorphous Er₂Ti₂O₇ on GaN(0001)", "method": "The line-up is the mean of 10 stacks in r²SCAN, and the insulator's edges are the median of 6 vibrating cells in dielectric-dependent PBE0. All were quenched with the learned potential PET-MAD. The channel's edges are HSE06's, with spin–orbit coupling. The code is our DFT code, but for the channel's lattice and spin–orbit shift and the permittivity, which are VASP's. The interfaces are abrupt, with no interlayer. A stack has a gap if r²SCAN gives it over 0.3 eV at its one k-point. The others are averaged in, and the barriers are unsound if they are the majority. The optical permittivity is from r²SCAN in VASP.", "check_against_measurements": {"summary": "Barriers for holes were compared with 18 photoemission values from three groups, mostly of simple oxides on GaN. A change of insulator within one group's values was 0.63 eV off, against 1.03 eV for predicting no change, but among the metal oxides alone it was hardly better than predicting no change. Barriers for electrons failed the same check (1.6 eV off, no better than no change), and oxynitrides, the interface's own dipole and the other properties are unchecked.", "properties": {"barrier for holes": {"bar": "missed, with an error in a change of 0.63 eV, where 0.5 was allowed and predicting no change gives 1.03", "least_change_taken_as_resolved": "0.65 eV"}}, "failed": {"barrier for electrons": "an error in a change of 1.63 eV, against a bar of 0.50 and 1.60 for predicting no change"}}, "known_limit": "Against 12 measured cases on GaN and SiC, ten of this method's conduction edges were within about 0.8 eV, as often high as low. MgO's was about 3 eV too low, and that of an oxide of Al and Ti 1.5 eV too high. So a change in the barrier for electrons between insulators was no better than predicting none. Where our DFT code holds a lanthanide's 4f shell in the core, it uses pslibrary's PAW files with an added f projector. That projector was set by agreement with VASP, so a repeat in VASP isn't wholly independent.", "caveats": ["The learned potential treated Er as Y. DFT has Er with its 4f shell in the core, so the edges leave out any 4f levels.", "By our own rule, a cell is partly crystallised if its cations' strongest Bragg peak is over half a perfect crystal's. Glassy ones have 0.15 to 0.4 of it, and some lie between.", "The hybrid's gaps of these glasses can miss those of real films by about 2 eV either way. Silica's is 9.9 eV against a measured 8.9 (Afanas'ev and Stesmans, 2000), and MgO's barriers on GaN are 2.3 eV for holes and 0.1 for electrons, against a measured 1.2 and 2.8 (Supardan and colleagues, 2019)."], "against_photoemission": "This very pair wasn't compared. In the check's TiO₂ on GaN, the insulator's conduction edge over the channel's valence edge is 0.53 eV above one group's measured value, and the barrier for holes is 0.34 eV above one group's measured value. This design may miss by another amount.", "percent_of_stacks_with_a_gap": 100.0, "channel_gap_ev": 3.154, "values": {"electron_barrier_ev": 1.224, "hole_barrier_ev": 0.986, "insulator_gap_ev": 5.364, "density_g_cm3": 6.251, "optical_permittivity": 4.247}, "standard_errors_of_sampling": {"electron_barrier_ev": 0.136, "hole_barrier_ev": 0.098, "insulator_gap_ev": 0.146, "density_g_cm3": 0.076, "optical_permittivity": 0.076}, "partly_crystallised_but_counted_with_the_rest": {"stacks": "0 of 10", "cells_of_the_glass": "0 of 6"}, "definitions": "The barrier for holes is the channel's valence edge less the insulator's, and that for electrons is the insulator's conduction edge less the channel's. By our own rule, the glass's valence edge passes over one filled level for every 20 anions, which in oxides usually puts it 0.2 to 0.7 eV under the highest, and with nitrogen can put it further. Its conduction edge passes over up to as many empty levels that are spread over fewer than ten atoms.", "run_times": ["r²SCAN and HSE06 on the channel's crystal in our DFT code (4 atoms): 11 s on 16 vCPUs (Intel Xeon).", "melt, quench and vibrations of the glass with PET-MAD, 6 runs (99 atoms): 1,523 to 1,860 s each on 4 vCPUs (AMD EPYC).", "r²SCAN relaxation of the glass in our DFT code, 6 runs (99 atoms): 269 to 565 s each on 16 vCPUs (Intel Xeon).", "levels of the glass in our DFT code, once with HSE06 and twice with dielectric-dependent PBE0, 6 runs (99 atoms): 310 to 851 s each on 16 vCPUs (Intel Xeon).", "melt and quench of the insulator on the channel with PET-MAD, 10 runs (287 atoms): 720 to 1,606 s each on 16 vCPUs (AMD EPYC, Intel Xeon).", "r²SCAN relaxation of the stack in our DFT code, 10 runs (377 atoms): 509 to 1,516 s each on 16 vCPUs (AMD EPYC, Intel Xeon)."]}